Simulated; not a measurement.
{"formula": "TiFe6Ge", "space_group": "P4/mmm", "property": "orbital make-up of the electronic states", "method": {"name": "r²SCAN, with Löwdin's projections of the states", "program": "our DFT code", "known_error": "In our tests on 61 crystals, our DFT code and VASP agreed within 0.05 eV on a centre and 1 point on a share nine times in ten, but another choice of orbitals often changes a share by 10 to 60% of itself, and typically moves a centre by 0.1 eV, or by 0.3 for an early metal's d and 0.7 for a metal's p."}, "notes": ["Our DFT code projects the states on free atoms' orbitals, made orthogonal by Löwdin's method, and our own script averages over energy, so counts and shares are approximate.", "A shell's centre is the mean energy of the middle 80% of its filled states, over all its element's atoms, and its marks are the means around their 10% and 90% points. Its count includes its share of the bonds, so a formally empty shell has one too.", "Energies are from the Fermi level, and states are counted down to −12 eV, or −17 for Ti 3d, Ge 4s and Ge 4p. A shell may have gaps between its marks, so its centre is a mean and needn't be a level. Weight in a distant band can pull a mark far out, and the centre too.", "Densities of states are of both spins, and are converged to about 5%, except beside narrow peaks and in dips. Those at the Fermi level are averaged over about 0.1 eV, so beside a steep edge they take in its tail.", "The rest of the states lies in shells that aren't named, such as most elements' outer s, or in no orbital, as between the atoms. Most metals' empty p shells aren't projected on, so their neighbours' counts and shares take in part of that weight.", "The remaining notes are on the crystal's structure and ground state.", "r²SCAN puts the magnetic metals Cr, Fe and Co too low in energy beside many of their compounds, so one that has been made can seem unstable, most of all where that element is among its competing phases.", "r²SCAN can give a metal moments that are too large, or that the real one lacks, and can choose the wrong order."], "structure": {"cell": {"a": 4.131, "c": 5.777}, "sites": [["Ti", "1a", 0, 0, 0], ["Fe", "1b", 0, 0, 0.5], ["Fe", "1c", 0.5, 0.5, 0], ["Fe", "4i", 0, 0.5, 0.2515], ["Ge", "1d", 0.5, 0.5, 0.5]], "relaxed_in": "r²SCAN", "starting_structure": "a calculated one from the Open Quantum Materials Database"}, "values": {"filled_shells": {"Ti 3d": {"electrons_per_atom": 3.0, "centre_eV": -2.32, "lower_mark_eV": -4.4, "upper_mark_eV": -0.7}, "Fe 3d": {"electrons_per_atom": 6.8, "centre_eV": -2.61, "lower_mark_eV": -4.5, "upper_mark_eV": -1.0}, "Ge 4s": {"electrons_per_atom": 1.5, "centre_eV": -10.02, "lower_mark_eV": -11.2, "upper_mark_eV": -4.6}, "Ge 4p": {"electrons_per_atom": 3.4, "centre_eV": -4.49, "lower_mark_eV": -6.7, "upper_mark_eV": -1.3}}, "states_at_the_fermi_level_per_eV_per_atom": 0.58, "mean_states_per_eV_per_atom_in_ranges_from_the_fermi_level": {"−1.5 to 0 eV": 0.9, "−0.3 to 0 eV": 0.44, "0 to 0.3 eV": 0.69, "0 to 1.5 eV": 0.64}, "shares_at_the_fermi_level_percent": {"Fe 3d": 75, "Ti 3d": 6, "Ge 4p": 5, "Ge 4s": 1, "the rest": 14}, "states_at_the_fermi_level_per_eV_per_atom_of_its_element": {"Ti 3d": 0.27, "Fe 3d": 0.58, "Ge 4s": 0.032, "Ge 4p": 0.21}}, "ground_state": {"method": "r²SCAN", "program": "our DFT code", "energy_above_hull_meV_per_atom": 96, "magnetic_order": "ferrimagnetic"}, "notes_on_the_results": {"notes": ["Within 1.5 eV of the Fermi level the density of states, per eV and atom and averaged over about 0.1 eV, is highest (1.46) at the lower end of that range. Within 1.5 eV of the Fermi level it is lowest (0.41) at −0.20 eV."]}, "run_times": {"this_property": ["Our DFT code, r²SCAN single point with density of states (8 atoms, 486 k-points, 3,072-point k-mesh for the density of states, spin-polarised): 30 s on 16 vCPUs (AMD EPYC)."]}}